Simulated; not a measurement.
{"formula": "Ba2RhGa2", "space_group": "C2/m", "property": "plasma frequency and Fermi velocity", "method": {"name": "r²SCAN", "program": "The DFT code and BoltzTraP2 26.3.1", "known_error": "In our tests on 28 metals, its plasma frequencies missed the measured ones by 13% in the median and were mostly too high, most of all in the magnets Fe and FeSn, at 1.7 and 2.6 times the measured."}, "notes": ["BoltzTraP2 interpolated the bands from 557 irreducible k-points. The sums over the Fermi surface are at 300 K, without spin–orbit coupling. The plasma frequency is Drude's, unscreened. All electrons are taken to have one mean free path λ, which isn't calculated. Correlations that make electrons heavier are left out."], "values": {"plasma_frequency_eV": 2.67, "rms_fermi_velocity_1e5_m_per_s": 3.6, "resistivity_times_mean_free_path_1e-16_ohm_m2": 26.1, "lowest_plasma_frequency_eV": 1.71, "highest_plasma_frequency_eV": 3.63, "resistivity_times_mean_free_path_along_best_axis_1e-16_ohm_m2": 14.3, "resistivity_times_mean_free_path_along_worst_axis_1e-16_ohm_m2": 57.6}, "structure": {"cell": {"a": 12.779, "b": 4.343, "c": 11.741, "beta": 117.88}, "sites": [["Ba", "4i", 0.0079, 0, 0.1586], ["Ba", "4i", 0.1916, 0, 0.6179], ["Rh", "4i", 0.3025, 0, 0.1637], ["Ga", "4i", 0.2935, 0, 0.9427], ["Ga", "4i", 0.4986, 0, 0.6246]], "relaxed_in": "r²SCAN", "starting_structure": "a calculated one from the Alexandria database"}, "ground_state": {"method": "r²SCAN", "program": "dft", "energy_above_hull_meV_per_atom": 84, "magnetic_order": "none"}, "notes_on_the_results": {"notes": ["The plasma frequency is 3.63 eV along b, 2.31 at 10° from c and 1.71 at 10° from the normal to the bc plane, with a root mean square of 2.67. On their own k-mesh, these sums have 0.61 states per eV and atom at the Fermi level.", "The resistivity times λ is 14.3 × 10⁻¹⁶ Ω m² along b, 36.5 at 9° from c and 57.6 at 9° from the normal to the bc plane, with a harmonic mean of 26.1."]}, "run_times": {"this_property": ["r²SCAN single point with band energies, 5 runs (10 atoms, 160 k-points): from 13 s (bands at 85 k-points) to 22 s (bands at 557 k-points) on 16 vCPUs (AMD EPYC), summing to 91 s.", "BoltzTraP2, band interpolation and Boltzmann transport, 3 runs (10 atoms, 7 bands): from 3 s (85 irreducible k-points) to 5 s (557 irreducible k-points) on 4 vCPUs (AMD EPYC), summing to 11 s.", "Together these used 25 vCPU-minutes."]}}